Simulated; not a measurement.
{"formula": "C14H10BrNO2", "space_group": "Cc", "property": "effective masses", "method": {"name": "r²SCAN+rVV10 without spin–orbit coupling or phonons, as the bare bands' conductivity masses, averaged over each edge's carriers at 300 K", "program": "The DFT code and BoltzTraP2 26.3.1"}, "notes": ["A carrier's mass is the harmonic mean over directions.", "The distance to the next band is the least at one k-point, among the states within 0.1 eV of the edge.", "A density-of-states mass gives the effective density of states at 300 K, and can lie under the conductivity mass where a band isn't parabolic.", "Values are capped at 50 mₑ. A heavier mass is only rough, and the interpolation's noise can make it far too light.", "Coordinates of k are in the reciprocal axes of the conventional cell.", "The remaining notes are on the crystal's structure and ground state.", "In a crystal of molecules, the gap in r²SCAN+rVV10 was typically 35 to 45% narrower than by G₀W₀ in our tests."], "values": {"electron_mass_mₑ": 15, "electron_masses_by_direction_mₑ": {"at 5° from the normal to the bc plane": 6.0, "at 5° from c": 30, "along b": "over 50"}, "electron_density_of_states_mass_mₑ": 11, "effective_density_of_conduction_states_at_300_K_per_cm3": 8.7e+20, "conduction_bottom_at": "zone-boundary point k = (0, 1, 0)", "distance_to_the_next_conduction_band_eV": 0.0, "hole_mass_mₑ": 24, "hole_masses_by_direction_mₑ": {"at 6° from [10−1]": 9.7, "at 12° from [101]": "over 50", "along b": "over 50"}, "hole_density_of_states_mass_mₑ": 15, "effective_density_of_valence_states_at_300_K_per_cm3": 1.5e+21, "valence_top_at": "zone-boundary point k = (0.5, 0.5, −0.5)", "distance_to_the_next_valence_band_eV": 0.0}, "structure": {"cell": {"a": 9.208, "b": 22.428, "c": 7.001, "beta": 124.46}, "sites": [["C", "4a", 0, 0.0027, 0], ["C", "4a", 0.0046, 0.3583, 0.684], ["C", "4a", 0.0018, 0.0644, 0.9879], ["C", "4a", 0.1471, 0.2744, 0.0374], ["C", "4a", 0.1561, 0.3272, 0.7471], ["C", "4a", 0.1722, 0.0201, 0.5681], ["C", "4a", 0.1779, 0.0842, 0.046], ["C", "4a", 0.2013, 0.4956, 0.3766], ["C", "4a", 0.2026, 0.4334, 0.364], ["C", "4a", 0.2293, 0.2854, 0.9248], ["C", "4a", 0.3511, 0.4715, 0.9458], ["C", "4a", 0.3535, 0.4024, 0.421], ["C", "4a", 0.4209, 0.1518, 0.2974], ["C", "4a", 0.497, 0.1945, 0.4752], ["H", "4a", 0.0813, 0.4822, 0.8304], ["H", "4a", 0.0826, 0.4091, 0.3072], ["H", "4a", 0.172, 0.1026, 0.897], ["H", "4a", 0.1982, 0.2415, 0.1734], ["H", "4a", 0.2178, 0.3362, 0.6565], ["H", "4a", 0.2476, 0.1165, 0.3633], ["H", "4a", 0.3493, 0.2618, 0.9782], ["H", "4a", 0.3517, 0.4233, 0.9551], ["H", "4a", 0.3536, 0.3541, 0.4098], ["H", "4a", 0.4514, 0.1088, 0.0466], ["O", "4a", 0.2243, 0.0713, 0.5987], ["O", "4a", 0.2747, 0.0264, 0.0928], ["N", "4a", 0.2663, 0.1233, 0.235], ["Br", "4a", 0.3895, 0.2117, 0.6346]], "relaxed_in": "r²SCAN+rVV10", "starting_structure": "a measured one from the Crystallography Open Database"}, "ground_state": {"method": "r²SCAN+rVV10", "program": "dft", "energy_above_hull_meV_per_atom": 256, "magnetic_order": "none"}, "notes_on_the_results": {"notes": ["Electrons, whose edge lies at the zone-boundary point k = (0, 1, 0): 6.05 mₑ at 5° from the normal to the bc plane, 30.5 at 5° from c and 660 along b, with a harmonic mean of 15.0. Their density-of-states mass, with all bands and valleys, is 10.6 mₑ. At the edge's own wavevector, the next band lies 0.09 eV higher. Among the states within 0.1 eV of the edge, that vertical distance falls to zero.", "Holes, whose edge lies at the zone-boundary point k = (0.5, 0.5, −0.5): 9.74 mₑ at 6° from [10−1], 52 at 12° from [101] and 240 along b, with a harmonic mean of 23.8. Their density-of-states mass, with all bands and valleys, is 15.0 mₑ. At the edge's own wavevector, the next band lies 0.07 eV lower. Among the states within 0.1 eV of the edge, that vertical distance falls to zero.", "The remaining notes are on the crystal's structure and ground state.", "Its volume ends 5% smaller than in the measured structure from which it began. The calculation leaves out thermal and zero-point expansion."], "on_the_method": {"known_error": "We have no test on crystals of molecules or on bands as narrow as its electrons' and holes', whose masses depend strongly on the functional, and whose real carriers often hop as small polarons."}}, "run_times": {"this_property": ["r²SCAN+rVV10 single point with band energies, 5 runs (56 atoms, 20 k-points): from 15 s (bands at 1 k-point) to 3.1 min (bands at 320 k-points) on 16 vCPUs, summing to 7.7 min.", "BoltzTraP2, band interpolation and Boltzmann transport (56 atoms, 4 bands, 175 irreducible k-points): 2 s on 4 vCPUs (Intel Xeon).", "Together these used 2.1 vCPU-hours."]}}